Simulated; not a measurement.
{"formula": "MnTi2NbO8", "space_group": "Cmmm", "property": "magnetic ordering temperature, exchange couplings and magnons", "method": {"name": "r²SCAN+U (U = 1.7 eV on Mn and 1.4 eV on Ti) fit to collinear orders' energies, with a classical Monte Carlo", "program": "The DFT code and UppASD 6.0.2", "known_error": "On oxides and fluorides with a U it was mostly too low, and came within a quarter of the measured ordering temperature for 7 of 9 in our first test but only 1 of 11 in a second, where it gave 0.1 to 2 times the measured one, and it was far too high for a ferromagnetic iodide."}, "notes": ["The couplings are from the energies of collinear orders, with the relaxed crystal held. 10 runs were made, in cells of up to 24 atoms. The k-meshes have 32 to 36 points.", "They are fitted to E = −Σ J e·e over pairs of unit vectors, so a positive J favours parallel spins. There are 5 couplings, out to 8.9 Å, which take in those of longer bonds. The fit has no separate term for one bond within that reach. They have as many terms as there are energies, so nothing tests the fit.", "The Curie–Weiss temperature is much rougher than an ordering temperature, and can have the wrong sign where couplings compete.", "A coupling's neighbours are the number of such pairs that an atom of its first site has, on average.", "With the same couplings, quantum spins S would have mean-field and Curie–Weiss temperatures (S + 1)/S times as large as these classical ones.", "With a U the couplings and magnons may still be too strong. Classical spins order too low, which can hide that in the temperature.", "The remaining notes are on the crystal's structure and ground state.", "In our tests on oxides, the gap in r²SCAN with a U missed measured ones by 0.5 eV on average, and was about as often too wide as too narrow.", "r²SCAN+U can choose the wrong magnetic order, or give one to a crystal that really has none."], "caution": "Some of these results are doubtful; see the notes after them.", "values": {"neel_temperature_K": 20, "mean_field_temperature_K": 52, "curie_weiss_temperature_K": -53, "model_keeps_the_order": true, "magnon_bandwidth_meV": 6.8, "fastest_magnon_speed_km_per_s": 5.8, "mean_spins_with_what_they_induce_μB": {"Mn": 4.0}, "chief_couplings": [{"pair": "Mn–Mn", "distance_Å": 4.68, "neighbours": 4, "spins": "half opposed", "J_meV": -0.1}, {"pair": "Mn–Mn", "distance_Å": 5.94, "neighbours": 2, "spins": "opposed", "J_meV": -1.66}, {"pair": "Mn–Mn", "distance_Å": 6.57, "neighbours": 2, "spins": "opposed", "J_meV": -5.03}, {"pair": "Mn–Mn", "distance_Å": 7.56, "neighbours": 8, "spins": "half opposed", "J_meV": 0.01}, {"pair": "Mn–Mn", "distance_Å": 8.86, "neighbours": 4, "spins": "parallel", "J_meV": 0.01}]}, "structure": {"cell": {"a": 6.571, "b": 6.671, "c": 5.94}, "sites": [["Mn", "2a", 0, 0, 0], ["Ti", "4l", 0, 0.5, 0.2397], ["Nb", "2d", 0, 0, 0.5], ["O", "4i", 0, 0.3151, 0], ["O", "4j", 0, 0.3041, 0.5], ["O", "8o", 0.1953, 0, 0.2485]], "relaxed_in": "r²SCAN+U (U = 1.7 eV on Mn and 1.4 eV on Ti)", "starting_structure": "a calculated one from the Alexandria database"}, "ground_state": {"method": "r²SCAN+U", "program": "dft", "energy_above_hull_meV_per_atom": 21, "magnetic_order": "antiferromagnetic"}, "notes_on_the_results": {"notes": ["All of one atom's couplings add up to: Mn +13.4 meV. In such a sum each counts as positive where it favours this order. In the model, parallel spins lie 14 meV per spin above this order, with the structure held.", "In the model this order is stable against every small turn, so no spiral, canting or other order lies lower.", "In one direction its order has next to no stiffness, since its layers or chains are hardly coupled or since couplings cancel, and a lone layer or chain of such spins never quite orders. So the Monte Carlo's figure is only an estimate: the temperature at which the order spreads across the finite sample that was simulated, or across one of its layers. Whether and where the real crystal orders would depend on its anisotropy and on quantum fluctuations, which are left out.", "The magnons are from linear spin-wave theory without anisotropy. The long waves' speed in the slowest direction couldn't be settled."]}, "run_times": {"this_property": ["r²SCAN+U single point, 10 runs (24 atoms, spin-polarised): from 22 s to 27 s (both of those: 32 k-points) on 4 vCPUs (AMD EPYC), summing to 4.1 min.", "UppASD, classical Heisenberg Monte Carlo temperature scan with the model's ground state and spin waves (2 spins and 20 couplings per cell, supercells of some thousands of spins): 36 s on 16 vCPUs (AMD EPYC).", "Together these used 26 vCPU-minutes."]}}